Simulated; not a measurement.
{"material": "β-Al₁.₂₅In₀.₂₅Ga₀.₅O₃/β-Al₁.₂₅Ga₀.₇₅O₃ on β-Al₀.₇₅Ga₁.₂₅O₃(−201)", "family": "junctions of β-Ga₂O₃'s alloys", "design": {"substrate": "beta-Al0.75Ga1.25O3", "face": "-201", "first": "beta-Al1.25In0.25Ga0.5O3", "second": "beta-Al1.25Ga0.75O3"}, "junction": "β-Al₁.₂₅In₀.₂₅Ga₀.₅O₃/β-Al₁.₂₅Ga₀.₇₅O₃ on β-Al₀.₇₅Ga₁.₂₅O₃(−201)", "structure": "β-gallia", "substrate": "β-Al₀.₇₅Ga₁.₂₅O₃", "face": "(−201)", "method": {"program": "dft", "version": "0.2.0 for most permittivities and relaxations of superlattices", "settings": "PAW at 520 eV. Each layer is relaxed in r²SCAN as a strained bulk crystal. Its band edges are those of a dielectric-dependent hybrid, which is PBE0 with its share of exact exchange set once to the inverse of the layer's electronic permittivity in r²SCAN. r²SCAN adds the shifts from a finer k-mesh and from spin–orbit coupling. The potentials at the atoms of an r²SCAN superlattice line up the two layers, whose middles are held while the interfaces relax, and the barriers are the mean of its two interfaces'."}, "check_against_measurements": {"summary": "The barrier for electrons was compared with 10 measured junctions of β-(Al,Ga)₂O₃ on β-Ga₂O₃ (Bhuiyan et al., 2020, 2021 and 2023; Wakabayashi et al., 2018), each a valence offset from photoemission plus measured gaps, with up to 52% Al, which was rounded to eighths. Its mean error was 0.07 eV in a value and 0.12 eV in a change between two junctions, but nine of the ten come from one laboratory and are uncertain by 0.15 to 0.2 eV, and four are on (100), which isn't offered here since its calculated value depends by up to 0.2 eV on where the alloy's cell is cut. The barrier for holes, on which the type of alignment rests, failed its check, and the face's effect, alloys with In or more Al, other substrates and the gaps are unchecked.", "properties": {"barrier for electrons": {"bar": "met", "least_change_taken_as_resolved": "0.2 eV"}}, "failed": {"barrier for holes": "an error in a change of 0.133 eV, against a bar of 0.06 and 0.125 for predicting no change"}}, "warnings": "An alloy is one small ordered cell, the interfaces are undoped, and the atoms don't vibrate. Whether a layer could be grown, or would relax its strain, separate or take another structure, is untested.", "definitions": "The barrier for electrons is the second layer's conduction edge less the first's, and that for holes is the first's valence edge less the second's. Of the four methods, the last is the result, and the only one that the check against measurements speaks of. The substrate only sets the lattice in the plane. Strain is positive under tension, against a lattice that in an alloy is interpolated linearly between calculated ones.", "barriers_from_the_first_layer_into_the_second_eV": {"r²SCAN": {"electrons": 0.225, "holes": 0.223}, "HSE06": {"electrons": 0.243, "holes": 0.228}, "dielectric-dependent hybrid": {"electrons": 0.272, "holes": 0.254}, "that hybrid with spin–orbit coupling": {"electrons": 0.271, "holes": 0.255}}, "calculated_alignment": "straddling (type I)", "layers": [{"material": "β-Al₁.₂₅In₀.₂₅Ga₀.₅O₃", "is_an_ordered_model_of_an_alloy": true, "strains_along_the_cell_vectors_in_the_plane_percent": [-0.82, -0.47], "principal_strains_in_the_plane_percent": [-0.82, -0.47], "strain_along_the_growth_percent": 0.57, "mean_bonds_A": {"In–O": 2.121, "Al–O": 1.944, "Al–O in tetrahedra": 1.779, "Ga–O in tetrahedra": 1.834}, "electronic_permittivity_r2scan": 3.3, "share_of_exact_exchange": 0.303, "orbitals_of_the_edges_r2scan": {"valence": {"O 2p": 0.977, "Al 3p": 0.013}, "conduction": {"O 2s": 0.278, "O 2p": 0.117, "In 5s": 0.177, "In 5p": 0.008, "Al 3s": 0.15, "Al 3p": 0.015, "Ga 4s": 0.251}}, "gap_eV": {"r²SCAN": 3.668, "HSE06": 4.768, "dielectric-dependent hybrid": 6.052, "that hybrid with spin–orbit coupling": 6.052}, "structure_before_relaxing_A": {"symbols": ["O", "O", "O", "O", "O", "O", "O", "O", "O", "O", "O", "O", "In", "Al", "Al", "Al", "Al", "Ga", "Al", "Ga"], "cell": [[14.530355, 0.0, 0.0], [0.0, 2.991, 0.0], [3.405266, 0.0, 4.652244]], "positions": [[3.252694, 0.0, 1.009537], [10.517872, 1.4955, 1.009537], [12.882005, 0.0, 1.023494], [5.616828, 1.4955, 1.023494], [8.109452, 0.0, 1.232845], [15.374629, 1.4955, 1.232845], [9.82617, 0.0, 3.419399], [2.560992, 1.4955, 3.419399], [5.053616, 0.0, 3.62875], [12.318794, 1.4955, 3.62875], [14.682927, 0.0, 3.642707], [7.417749, 1.4955, 3.642707], [4.960752, 0.0, 0.027913], [12.22593, 1.4955, 0.027913], [12.974869, 0.0, 4.62433], [5.709691, 1.4955, 4.62433], [14.533651, 0.0, 1.791114], [7.268473, 1.4955, 1.791114], [3.401971, 0.0, 2.86113], [10.667148, 1.4955, 2.86113]]}, "structure_after_relaxing_A": {"symbols": ["O", "O", "O", "O", "O", "O", "O", "O", "O", "O", "O", "O", "In", "Al", "Al", "Al", "Al", "Ga", "Al", "Ga"], "cell": [[14.530355, 0.0, 0.0], [0.0, 2.991, 0.0], [3.404081, 0.0, 4.660407]], "positions": [[3.042443, 0.0, 1.104364], [10.61311, 1.4955, 0.914269], [12.905021, 0.0, 0.961747], [5.672587, 1.4955, 1.233736], [8.266591, 0.0, 1.182026], [15.247288, 1.4955, 1.276289], [9.987332, 0.0, 3.341553], [2.529562, 1.4955, 3.422521], [4.847597, 0.0, 3.765814], [12.453543, 1.4955, 3.650127], [14.714747, 0.0, 3.602959], [7.212406, 1.4955, 3.629939], [4.940891, 0.0, 0.018848], [12.263735, 1.4955, -0.045247], [13.094316, 0.0, 4.613816], [5.518239, 1.4955, 4.69674], [14.476781, 0.0, 1.800038], [7.38522, 1.4955, 1.78258], [3.306508, 0.0, 2.893806], [10.866447, 1.4955, 2.758142]]}}, {"material": "β-Al₁.₂₅Ga₀.₇₅O₃", "is_an_ordered_model_of_an_alloy": true, "strains_along_the_cell_vectors_in_the_plane_percent": [0.95, 1.12], "principal_strains_in_the_plane_percent": [0.95, 1.12], "strain_along_the_growth_percent": -0.71, "mean_bonds_A": {"Al–O": 1.942, "Al–O in tetrahedra": 1.789, "Ga–O in tetrahedra": 1.843}, "electronic_permittivity_r2scan": 3.26, "share_of_exact_exchange": 0.307, "orbitals_of_the_edges_r2scan": {"valence": {"O 2p": 0.978, "Al 3p": 0.007, "Ga 4p": 0.007}, "conduction": {"O 2s": 0.307, "O 2p": 0.063, "Al 3s": 0.243, "Ga 4s": 0.376, "Ga 4p": 0.006}}, "gap_eV": {"r²SCAN": 4.116, "HSE06": 5.239, "dielectric-dependent hybrid": 6.578, "that hybrid with spin–orbit coupling": 6.578}, "structure_before_relaxing_A": {"symbols": ["O", "O", "O", "O", "O", "O", "O", "O", "O", "O", "O", "O", "Al", "Al", "Al", "Al", "Al", "Ga", "Ga", "Ga"], "cell": [[14.530355, 0.0, 0.0], [0.0, 2.991, 0.0], [3.336202, 0.0, 4.565992]], "positions": [[3.237707, 0.0, 0.99082], [10.502885, 1.4955, 0.99082], [12.866811, 0.0, 1.004518], [5.601634, 1.4955, 1.004518], [8.09115, 0.0, 1.209988], [15.356327, 1.4955, 1.209988], [9.775408, 0.0, 3.356004], [2.51023, 1.4955, 3.356004], [4.999746, 0.0, 3.561474], [12.264924, 1.4955, 3.561474], [14.62885, 0.0, 3.575172], [7.363673, 1.4955, 3.575172], [4.960338, 0.0, 0.027396], [12.225516, 1.4955, 0.027396], [12.90622, 0.0, 4.538596], [5.641042, 1.4955, 4.538596], [14.507061, 0.0, 1.757907], [7.241884, 1.4955, 1.757907], [3.359496, 0.0, 2.808085], [10.624674, 1.4955, 2.808085]]}, "structure_after_relaxing_A": {"symbols": ["O", "O", "O", "O", "O", "O", "O", "O", "O", "O", "O", "O", "Al", "Al", "Al", "Al", "Al", "Ga", "Ga", "Ga"], "cell": [[14.530355, 0.0, 0.0], [0.0, 2.991, 0.0], [3.400135, 0.0, 4.561492]], "positions": [[3.249731, -0.0, 0.975117], [10.560641, 1.4955, 0.95568], [12.936346, -0.0, 0.956943], [5.588854, 1.4955, 0.971198], [8.166638, -0.0, 1.159987], [15.351067, 1.4955, 1.208008], [9.768862, 0.0, 3.393295], [2.50846, 1.4955, 3.375712], [5.050371, 0.0, 3.629187], [12.335211, 1.4955, 3.589908], [14.666368, -0.0, 3.541921], [7.382665, 1.4955, 3.599613], [4.925892, -0.0, 0.010716], [12.233141, 1.4955, 0.01435], [13.009988, -0.0, 4.526999], [5.695576, 1.4955, 4.581751], [14.534619, -0.0, 1.736166], [7.260431, 1.4955, 1.732517], [3.40831, 0.0, 2.832239], [10.671735, 1.4955, 2.823607]]}}], "superlattice": {"thicknesses_A": {"β-Al₁.₂₅Ga₀.₇₅O₃": 13.7, "β-Al₁.₂₅In₀.₂₅Ga₀.₅O₃": 14.0}, "atoms_held": [1, 4, 7, 10, 13, 16, 19, 22, 25, 28, 31, 34, 37, 40, 43, 46, 49, 52, 55, 58, 61, 64, 67, 70, 73, 76, 79, 82, 85, 88, 91, 94, 97, 100, 103, 106, 109, 112, 115, 118], "structure_before_relaxing_A": {"symbols": ["O", "O", "O", "O", "O", "O", "O", "O", "O", "O", "O", "O", "O", "O", "O", "O", "O", "O", "O", "O", "O", "O", "O", "O", "O", "O", "O", "O", "O", "O", "O", "O", "O", "O", "O", "O", "Al", "Al", "Al", "Al", "Al", "Al", "Al", "Al", "Al", "Al", "Al", "Al", "Al", "Al", "Al", "Ga", "Ga", "Ga", "Ga", "Ga", "Ga", "Ga", "Ga", "Ga", "O", "O", "O", "O", "O", "O", "O", "O", "O", "O", "O", "O", "O", "O", "O", "O", "O", "O", "O", "O", "O", "O", "O", "O", "O", "O", "O", "O", "O", "O", "O", "O", "O", "O", "O", "O", "In", "In", "In", "Al", "Al", "Al", "Al", "Al", "Al", "Al", "Al", "Al", "Al", "Al", "Al", "Ga", "Ga", "Ga", "Al", "Al", "Al", "Ga", "Ga", "Ga"], "cell": [[14.530355, 0.0, 0.0], [0.0, 2.991, 0.0], [5.882293, 0.0, 27.665697]], "positions": [[3.249731, 0.0, 0.975117], [6.649866, 0.0, 5.536609], [10.050001, 0.0, 10.098101], [10.560641, 1.4955, 0.95568], [13.960776, 1.4955, 5.517172], [2.830556, 1.4955, 10.078664], [12.936346, 0.0, 0.956943], [1.806126, 0.0, 5.518435], [5.206261, 0.0, 10.079927], [5.588854, 1.4955, 0.971198], [8.988989, 1.4955, 5.53269], [12.389124, 1.4955, 10.094182], [8.166638, 0.0, 1.159987], [11.566773, 0.0, 5.721479], [14.966908, 0.0, 10.282971], [0.820712, 1.4955, 1.208008], [4.220847, 1.4955, 5.7695], [7.620982, 1.4955, 10.330992], [9.768862, 0.0, 3.393295], [13.168997, 0.0, 7.954787], [16.569132, 0.0, 12.516279], [2.50846, 1.4955, 3.375712], [5.908595, 1.4955, 7.937204], [9.30873, 1.4955, 12.498696], [5.050371, 0.0, 3.629187], [8.450506, 0.0, 8.190679], [11.850641, 0.0, 12.752171], [12.335211, 1.4955, 3.589908], [15.735346, 1.4955, 8.1514], [4.605126, 1.4955, 12.712892], [14.666368, 0.0, 3.541921], [3.536148, 0.0, 8.103413], [6.936283, 0.0, 12.664905], [7.382665, 1.4955, 3.599613], [10.7828, 1.4955, 8.161105], [14.182935, 1.4955, 12.722597], [4.925892, 0.0, 0.010716], [8.326027, 0.0, 4.572208], [11.726162, 0.0, 9.1337], [12.233141, 1.4955, 0.01435], [1.102921, 1.4955, 4.575842], [4.503056, 1.4955, 9.137334], [13.009988, 0.0, 4.526999], [16.410123, 0.0, 9.088491], [5.279903, 0.0, 13.649983], [5.695576, 1.4955, 4.581751], [9.095711, 1.4955, 9.143243], [12.495846, 1.4955, 13.704735], [14.534619, 0.0, 1.736166], [3.404399, 0.0, 6.297658], [6.804534, 0.0, 10.85915], [7.260431, 1.4955, 1.732517], [10.660566, 1.4955, 6.294009], [14.060701, 1.4955, 10.855501], [3.40831, 0.0, 2.832239], [6.808445, 0.0, 7.393731], [10.20858, 0.0, 11.955223], [10.671735, 1.4955, 2.823607], [14.07187, 1.4955, 7.385099], [2.94165, 1.4955, 11.946591], [13.242848, 0.0, 14.78884], [16.646929, 0.0, 19.449247], [5.520655, 0.0, 24.109654], [6.28316, 1.4955, 14.598745], [9.687241, 1.4955, 19.259152], [13.091322, 1.4955, 23.919559], [8.575071, 0.0, 14.646223], [11.979152, 0.0, 19.30663], [15.383233, 0.0, 23.967037], [15.872992, 1.4955, 14.918212], [4.746718, 1.4955, 19.578619], [8.150799, 1.4955, 24.239026], [3.936641, 0.0, 14.866502], [7.340722, 0.0, 19.526909], [10.744803, 0.0, 24.187316], [10.917338, 1.4955, 14.960765], [14.321419, 1.4955, 19.621172], [17.7255, 1.4955, 24.281579], [5.657382, 0.0, 17.026029], [9.061463, 0.0, 21.686436], [12.465544, 0.0, 26.346843], [12.729967, 1.4955, 17.106997], [16.134048, 1.4955, 21.767404], [19.538129, 1.4955, 26.427811], [15.048002, 0.0, 17.45029], [18.452083, 0.0, 22.110697], [7.325809, 0.0, 26.771104], [8.123593, 1.4955, 17.334603], [11.527674, 1.4955, 21.99501], [14.931755, 1.4955, 26.655417], [10.384797, 0.0, 17.287435], [13.788878, 0.0, 21.947842], [17.192959, 0.0, 26.608249], [17.412811, 1.4955, 17.314415], [6.286537, 1.4955, 21.974822], [9.690618, 1.4955, 26.635229], [15.141296, 0.0, 13.703324], [4.015022, 0.0, 18.363731], [7.419103, 0.0, 23.024138], [7.933785, 1.4955, 13.639229], [11.337866, 1.4955, 18.299636], [14.741947, 1.4955, 22.960043], [8.764366, 0.0, 18.298292], [12.168447, 0.0, 22.958699], [15.572528, 0.0, 27.619106], [15.718644, 1.4955, 18.381216], [19.122725, 1.4955, 23.041623], [2.114158, 1.4955, 0.036333], [10.146831, 0.0, 15.484514], [13.550912, 0.0, 20.144921], [16.954993, 0.0, 24.805328], [17.585625, 1.4955, 15.467056], [6.459351, 1.4955, 20.127463], [9.863432, 1.4955, 24.78787], [13.506913, 0.0, 16.578282], [16.910994, 0.0, 21.238689], [5.78472, 0.0, 25.899096], [6.536497, 1.4955, 16.442618], [9.940578, 1.4955, 21.103025], [13.344659, 1.4955, 25.763432]]}, "structure_after_relaxing_A": {"symbols": ["O", "O", "O", "O", "O", "O", "O", "O", "O", "O", "O", "O", "O", "O", "O", "O", "O", "O", "O", "O", "O", "O", "O", "O", "O", "O", "O", "O", "O", "O", "O", "O", "O", "O", "O", "O", "Al", "Al", "Al", "Al", "Al", "Al", "Al", "Al", "Al", "Al", "Al", "Al", "Al", "Al", "Al", "Ga", "Ga", "Ga", "Ga", "Ga", "Ga", "Ga", "Ga", "Ga", "O", "O", "O", "O", "O", "O", "O", "O", "O", "O", "O", "O", "O", "O", "O", "O", "O", "O", "O", "O", "O", "O", "O", "O", "O", "O", "O", "O", "O", "O", "O", "O", "O", "O", "O", "O", "In", "In", "In", "Al", "Al", "Al", "Al", "Al", "Al", "Al", "Al", "Al", "Al", "Al", "Al", "Ga", "Ga", "Ga", "Al", "Al", "Al", "Ga", "Ga", "Ga"], "cell": [[14.530355, 0.0, 0.0], [0.0, 2.991, 0.0], [5.882293, 0.0, 27.665697]], "positions": [[3.223316, -0.0, 0.921434], [6.649866, 0.0, 5.536609], [10.041883, -0.0, 10.096], [10.554096, 1.4955, 0.932293], [13.960776, 1.4955, 5.517172], [2.841651, 1.4955, 10.032729], [12.934232, -0.0, 0.922487], [1.806126, 0.0, 5.518435], [5.189842, 0.0, 10.091974], [5.591244, 1.4955, 0.942709], [8.988989, 1.4955, 5.53269], [12.361656, 1.4955, 10.081506], [8.162242, -0.0, 1.13472], [11.566773, 0.0, 5.721479], [14.972558, 0.0, 10.312316], [0.810939, 1.4955, 1.209195], [4.220847, 1.4955, 5.7695], [7.612125, 1.4955, 10.32089], [9.764932, -0.0, 3.383328], [13.168997, 0.0, 7.954787], [16.79844, 0.0, 12.430384], [2.508087, 1.4955, 3.36768], [5.908595, 1.4955, 7.937204], [9.301346, 1.4955, 12.492789], [5.032038, -0.0, 3.613424], [8.450506, 0.0, 8.190679], [11.762058, 0.0, 12.846773], [12.325373, 1.4955, 3.584403], [15.735346, 1.4955, 8.1514], [4.726618, 1.4955, 12.725714], [14.657956, -0.0, 3.53752], [3.536148, 0.0, 8.103413], [6.987977, 0.0, 12.658046], [7.377179, 1.4955, 3.589492], [10.7828, 1.4955, 8.161105], [13.988035, 1.4955, 12.67999], [4.91791, -0.0, -0.014759], [8.326027, 0.0, 4.572208], [11.710062, -0.0, 9.116217], [12.238111, 1.4955, -0.030708], [1.102921, 1.4955, 4.575842], [4.498611, 1.4955, 9.103936], [13.007231, -0.0, 4.514069], [16.410123, 0.0, 9.088491], [5.36439, 0.0, 13.673148], [5.682922, 1.4955, 4.560285], [9.095711, 1.4955, 9.143243], [12.373056, 1.4955, 13.807141], [14.527676, -0.0, 1.721104], [3.404399, 0.0, 6.297658], [6.803262, -0.0, 10.858965], [7.25882, 1.4955, 1.715701], [10.660566, 1.4955, 6.294009], [14.02574, 1.4955, 10.821354], [3.389444, -0.0, 2.78321], [6.808445, 0.0, 7.393731], [10.192054, -0.0, 11.951741], [10.666204, 1.4955, 2.800097], [14.07187, 1.4955, 7.385099], [3.133713, 1.4955, 11.861078], [13.267236, 0.0, 14.837895], [16.646929, 0.0, 19.449247], [5.529485, 0.0, 24.110584], [6.288309, 1.4955, 14.629829], [9.687241, 1.4955, 19.259152], [13.079973, 1.4955, 23.966443], [8.575335, 0.0, 14.680073], [11.979152, 0.0, 19.30663], [15.397994, -0.0, 23.954751], [15.866795, 1.4955, 14.927841], [4.746718, 1.4955, 19.578619], [8.189995, 1.4955, 24.249757], [3.940889, 0.0, 14.900414], [7.340722, 0.0, 19.526909], [10.746455, -0.0, 24.161805], [10.923334, 1.4955, 14.973186], [14.321419, 1.4955, 19.621172], [17.733836, 1.4955, 24.293764], [5.66592, 0.0, 17.045282], [9.061463, 0.0, 21.686436], [12.250242, -0.0, 26.435838], [12.736899, 1.4955, 17.121301], [16.134048, 1.4955, 21.767404], [19.538197, 1.4955, 26.431], [15.064822, 0.0, 17.464236], [18.452083, 0.0, 22.110697], [7.390041, -0.0, 26.698712], [8.137854, 1.4955, 17.339776], [11.527674, 1.4955, 21.99501], [14.8167, 1.4955, 26.651674], [10.393, 0.0, 17.295817], [13.788878, 0.0, 21.947842], [17.137108, -0.0, 26.619163], [17.411895, 1.4955, 17.323687], [6.286537, 1.4955, 21.974822], [9.871433, 1.4955, 26.673458], [15.142537, 0.0, 13.706347], [4.015022, 0.0, 18.363731], [7.433176, 0.0, 23.042611], [7.927168, 1.4955, 13.68502], [11.337866, 1.4955, 18.299636], [14.746223, 1.4955, 22.988424], [8.768362, 0.0, 18.312481], [12.168447, 0.0, 22.958699], [15.489516, -0.0, 27.607163], [15.730167, 1.4955, 18.400529], [19.122725, 1.4955, 23.041623], [2.22407, 1.4955, -0.060199], [10.148897, 0.0, 15.504752], [13.550912, 0.0, 20.144921], [16.953319, 0.0, 24.807812], [17.577902, 1.4955, 15.480363], [6.459351, 1.4955, 20.127463], [9.906299, 1.4955, 24.814886], [13.52439, 0.0, 16.620462], [16.910994, 0.0, 21.238689], [5.792187, 0.0, 25.900556], [6.542969, 1.4955, 16.472163], [9.940578, 1.4955, 21.103025], [13.167266, 1.4955, 25.8481]]}}, "run_times": ["r²SCAN relaxation of a strained layer in the DFT code, 2 runs (20 atoms): 30 to 47 s each on 16 vCPUs (AMD EPYC).", "r²SCAN bands and permittivity of a strained layer in the DFT code, 2 runs (20 atoms): 38 to 59 s each on 16 vCPUs (AMD EPYC).", "r²SCAN, HSE06, dielectric-dependent hybrid and spin–orbit levels of a strained layer in the DFT code, 2 runs (20 atoms): 34 to 63 s each on 16 vCPUs (AMD EPYC, Intel Xeon).", "r²SCAN relaxation of the superlattice (120 atoms): 48 s on 16 vCPUs (AMD EPYC)."]}